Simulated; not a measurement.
{"formula": "Ba2AgPuO6", "space_group": "I4/m", "property": "magnetic ordering temperature, exchange couplings and magnons", "method": {"name": "r²SCAN+U (U = 1 eV on Pu) fit to collinear orders' energies, with a classical Monte Carlo", "program": "The DFT code and UppASD 6.0.2", "known_error": "Our tests had too few crystals with such spins to give its error."}, "notes": ["These values belong to the calculated collinear order, which may well not be the real one, and another order would have others.", "The couplings are from the energies of collinear orders, with the relaxed crystal held. 14 runs were made, in cells of up to 40 atoms. The k-meshes have 16 to 36 points.", "The Curie–Weiss temperature is much rougher than an ordering temperature, and can have the wrong sign where couplings compete.", "With the same couplings, quantum spins S would have mean-field and Curie–Weiss temperatures (S + 1)/S times as large as these classical ones.", "With a U the couplings and magnons may still be too strong. Classical spins order too low, which can hide that in the temperature.", "The remaining notes are on the crystal's structure and ground state.", "With spin–orbit coupling a gap in r²SCAN+U is usually too narrow, so it needn't be nearer the real one than the gap without.", "r²SCAN+U can choose the wrong magnetic order, or give one to a crystal that really has none."], "caution": "Some of these results are doubtful; see the notes after them.", "structure": {"cell": {"a": 6.031, "c": 8.77}, "sites": [["Ag", "2a", 0, 0, 0], ["Ba", "4d", 0, 0.5, 0.25], ["Pu", "2b", 0, 0, 0.5], ["O", "4e", 0, 0, 0.2701], ["O", "8h", 0.2172, 0.3242, 0]], "relaxed_in": "r²SCAN+U (U = 1 eV on Pu)", "starting_structure": "a calculated one, made by putting other elements into a structure from the Materials Project or the Crystallography Open Database and relaxing it with the learned potential PET-OMat"}, "values": {"neel_temperature_K": null}, "ground_state": {"method": "r²SCAN+U", "program": "dft", "energy_above_hull_meV_per_atom": 0, "magnetic_order": "antiferromagnetic"}, "notes_on_the_results": {"notes": ["Because of the f moments of Pu, none of the figures below is given as a value.", "They are fitted to E = −Σ J e·e over pairs of unit vectors, so a positive J favours parallel spins. There are 4 couplings, out to 8.8 Å, which take in those of longer bonds. The fit misses the energies by 0.12 meV per spin, where those energies span 13 meV per spin. The spins are Pu 1.0 μB, as their shares of the net moment when all are parallel. Spin–orbit coupling is left out, and the functional describes the f moments of Pu badly, so what follows may be far from the truth. One of the orders lies 0.77 meV per spin below the calculated order.", "The chief couplings in meV, each with the first atom's number of such neighbours and how their spins lie: Pu–Pu −1.39 (4 at 6.03 Å, half opposed), −1.36 (8 at 6.12 Å, half opposed), −0.52 (4 at 8.53 Å, opposed), −0.71 (2 at 8.77 Å, opposed).", "All of one atom's couplings add up to: Pu +3.50 meV. In such a sum each counts as positive where it favours this order. In the model, parallel spins lie 12 meV per spin above this order, with the structure held.", "Cooled in UppASD, the model ends in another collinear order, 0.71 meV per spin below this order. That gain is 28.9% of the cooled state's energy. In that state the Pu–Pu pairs at 6.03 Å that are parallel in this order have a mean cosine of −1.00, and the Pu–Pu pairs at 6.12 Å that are opposed in this order have a mean cosine of 0.00.", "In a classical Monte Carlo (UppASD) the cooled state orders at 7.9 K, against 19 K in mean field. That state isn't the collinear order that was calculated. The Curie–Weiss temperature is −77 K for these classical spins.", "The remaining notes are on the crystal's structure and ground state.", "The ground state's moments on plutonium are the spins alone, without the orbital moments that spin–orbit coupling brings. The real moments on plutonium, and their order, may be quite different, or they may vanish."]}, "run_times": {"this_property": ["r²SCAN+U single point, 10 runs (spin-polarised): from 19 s (20 atoms, 32 k-points) to 2.2 min (40 atoms, 16 k-points) on 16 vCPUs, summing to 8.5 min.", "r²SCAN+U single point, 4 runs (20 atoms, spin-polarised): from 55 s to 91 s (both of those: 36 k-points) on 4 vCPUs, summing to 4.5 min.", "UppASD, classical Heisenberg Monte Carlo temperature scan with the model's ground state (2 spins and 18 couplings per cell, supercells of some thousands of spins): 24 s on 16 vCPUs (Intel Xeon).", "Together these used 2.7 vCPU-hours."]}}